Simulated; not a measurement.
{"formula": "NdMnO3", "space_group": "Pnma", "property": "Bader charges", "method": {"name": "r²SCAN+U (U = 1.7 eV on Mn), with Bader's analysis of the density", "program": "our DFT code", "known_error": "In our tests on ten compounds of lanthanides with 4f in the core, our DFT code's charge on the lanthanide was 0.03 to 0.08 e higher than VASP's, and no other element's differed by more."}, "notes": ["A Bader charge is not an oxidation state: in a salt it's usually smaller, and in an alloy it also counts how the atoms share the space.", "Our own script averages the atoms' charges, and gives any maximum of the density on a bond between two like atoms of a non-metal or metalloid to those atoms.", "The remaining notes are on the crystal's structure and ground state.", "Nd is calculated as trivalent, with its 4f electrons held in the core, so their moment and levels are left out. Its PAW file is pslibrary's, regenerated with an added f projector that was set by agreement with VASP.", "In our tests on oxides, the gap in r²SCAN with a U missed measured ones by 0.5 eV on average, and was about as often too wide as too narrow.", "r²SCAN+U can choose the wrong magnetic order, or give one to a crystal that really has none."], "values": {"mean_charges_e": {"Nd": 2.21, "Mn": 1.79, "O": -1.34}, "mean_basin_volumes_Å3": {"Nd": 15.8, "Mn": 7.7, "O": 12.3}}, "structure": {"cell": {"a": 5.852, "b": 7.595, "c": 5.435}, "sites": [["Nd", "4c", 0.0709, 0.25, 0.4853], ["Mn", "4a", 0, 0, 0], ["O", "4c", 0.4769, 0.25, 0.5907], ["O", "8d", 0.1838, 0.5456, 0.7145]], "relaxed_in": "r²SCAN+U (U = 1.7 eV on Mn)", "starting_structure": "a calculated one from the Materials Project"}, "ground_state": {"method": "r²SCAN+U", "program": "our DFT code", "energy_above_hull_meV_per_atom": 0, "magnetic_order_without_4f_moments": "ferromagnetic"}, "notes_on_the_results": {"notes": ["The remaining notes are on the crystal's structure and ground state.", "The crystal's relaxation began in space group P2_1/c with 20 atoms in the primitive cell, and ended within 0.03 Å of the higher symmetry of space group Pnma.", "The gap depends on the magnetic order: on the k-points of the final runs in r²SCAN+U, an order with opposed spins at +5.6 meV per Mn has a gap about 1.1 eV wider than the given order's."]}, "run_times": {"this_property": ["Our DFT code, r²SCAN+U single point with Bader charges (20 atoms, 160 k-points, spin-polarised): 32 s on 16 vCPUs (AMD EPYC)."]}}